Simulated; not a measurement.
{"formula": "SrAgScSe3", "space_group": "Pnma", "property": "point defect", "of": {"defect": "Se vacancy", "site": ["Se", "4c", 0.1181, 0.25, 0.8651]}, "method": {"name": "DD-RSH-CAM supercell at one k-point, with the atoms held where r²SCAN left them after a search in PBEsol, and corrected for its size", "program": "VASP 6.6.1, with our DFT code for the band gap and the permittivities, and pydefect 0.10.1 for the correction", "known_error": "Seven anion vacancies' levels were 0.2 eV from measured ones on average."}, "notes": ["The remaining notes are on the crystal's structure and ground state.", "r²SCAN puts Cu's and Ag's filled d levels too high, so such a compound's gap is typically 0.6 to 1.1 eV too narrow, and can close."], "caution": "Some of these results are doubtful; see the notes after them.", "values": {"host_band_gap_eV": 2.05, "stable_charges": [2, 0], "further_charges_may_be_stable": true, "transition_levels": [{"charges": "+2/0", "above_valence_band_eV": 0.57, "below_conduction_band_eV": 1.48}]}, "structure": {"cell": {"a": 13.66, "b": 4.068, "c": 10.499}, "sites": [["Ag", "4c", 0.0043, 0.25, 0.0917], ["Sr", "4c", 0.2692, 0.25, 0.5481], ["Sc", "4c", 0.4857, 0.25, 0.8328], ["Se", "4c", 0.1181, 0.25, 0.8651], ["Se", "4c", 0.1427, 0.25, 0.2622], ["Se", "4c", 0.4017, 0.25, 0.0657]], "relaxed_in": "r²SCAN", "starting_structure": "a calculated one from the Open Quantum Materials Database"}, "ground_state": {"method": "r²SCAN", "program": "our DFT code", "energy_above_hull_meV_per_atom": 16, "magnetic_order": "none"}, "notes_on_the_results": {"notes": ["Charges from +2 to 0 were calculated, in a supercell of 72 atoms whose images lie 10.5 Å apart. There, at one mean-value k-point, away from Γ, VASP relaxed eight defect structures with PBEsol, and then, with r²SCAN, the best at each charge that the defect held. A relaxation stops, often at its first step in the second functional, once it is predicted to gain under 4 meV more in the first or 8 meV in the second, and that gain is counted. One that runs out of steps may have up to 50 meV left. The size correction (after Kumagai and Oba) uses a static permittivity taken as 14 to 20 by axis. In our DFT code's perturbation theory with r²SCAN a polar vibration is too near zero in frequency to fix the permittivity, and that vibration is taken as real and very soft. Of three sites it is on the one that is lowest at a charge of +2, by 0.17 and 0.32 eV in PBEsol. Its other charges were started only there, and on another site its levels may differ.", "VASP then ran DD-RSH-CAM on three of the defect's structures and on the perfect cell, with the atoms held. Those are the states that were stable in r²SCAN or might become so, and the hybrid hasn't tested any other charge. The valence-band top is the perfect cell's highest level, moved by r²SCAN's step from its k-point to the true top, and the gap of 2.0 eV is DD-RSH-CAM's by our DFT code. DD-RSH-CAM's share of exact exchange falls from 100% at short range to 14% at long range, which is the inverse of the crystal's electronic permittivity, and is half way between at 0.4 Å.", "As the Fermi level rises through the gap, the defect's charge goes from +2 to 0. (+2/0) lies 0.57 eV above the valence-band top and 1.48 eV below the conduction-band bottom. It takes more than one electron at once, but there the charge +1 lies 0.05 eV higher, so near that a negative U isn't shown. No negative state was found to be stable in the gap.", "Counting from the valence-band top, the study from r²SCAN's energies, in HSE06's gap of 1.7 eV, has (+2/0) at 0.23 eV. That puts (+2/0) 1.46 eV below HSE06's conduction-band bottom.", "At a charge of +2, its 3 nearest Ag (at first 2.67 to 2.84 Å away) move about 0.15 Å outwards, its nearest Sc (at first 2.75 Å away) moves about 0.4 Å outwards, and its 2 nearest Sr (at first 3.19 Å away) move about 0.25 Å outwards. At a charge of 0, its 3 nearest Ag (at first 2.67 to 2.84 Å away) move by up to 0.8 Å inwards, its nearest Sc (at first 2.75 Å away) moves about 0.25 Å outwards, and its 2 nearest Sr (at first 3.19 Å away) move about 0.15 Å outwards.", "No run was made at a negative charge, since the search stops where PBEsol shows no level of the defect's own for more electrons, so such a state isn't ruled out."]}, "run_times": {"this_property": ["Our DFT code, r²SCAN DFPT permittivity and Born charges with their ground state (24 atoms, 48 k-points, further k-points of its own for the field's response): 2.4 min on 16 vCPUs (Intel Xeon).", "Our DFT code, RPA@r²SCAN dielectric matrix at one q-point with its ground state (24 atoms, 2 k-points, 2,434 empty bands, 100 eV screening cutoff): 6.2 min on 16 vCPUs (Intel Xeon).", "Our DFT code, DD-RSH-CAM single point (24 atoms, 32 k-points): 6.7 min on 32 vCPUs (Intel Xeon).", "Our DFT code, r²SCAN single point (24 atoms, 20 k-points): 30 s on 4 vCPUs (Intel Xeon).", "Our DFT code, HSE06 single point (24 atoms, 32 k-points): 5.2 min on 32 vCPUs (Intel Xeon).", "Our DFT code, r²SCAN single point with band energies (24 atoms, 63 k-points, bands at 4 k-points): 23 s on 16 vCPUs (Intel Xeon).", "Our DFT code, r²SCAN DFPT Γ-point phonons, permittivity and Born charges with their ground state (24 atoms, 48 k-points, further k-points of its own for the field's response): 8.2 min on 16 vCPUs (Intel Xeon).", "pydefect, finite-size charge corrections, 10 runs: 2 to 3 s each on 4 vCPUs (AMD EPYC), summing to 24 s.", "Its runs, timed or not, include those on the perfect crystal, and the semilocal search for the defect's structures."]}}